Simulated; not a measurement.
{"formula": "Ho9CSb5O4", "space_group": "P4/n", "property": "Mössbauer parameters", "of": {"nucleus": "121Sb"}, "method": {"name": "r²SCAN", "program": "our DFT code", "known_error": "In our tests its isomer shifts missed 16 measured ones by 0.5 mm/s on average, and its quadrupole couplings missed 83 measured ones of various elements, three of them Sb's, by 10% in the median."}, "notes": ["The parameters are for atoms at rest. Velocities are for the γ ray of 37.13 keV. The coupling is eQVzz, for the ground level's tabulated quadrupole moment Q of −543 mb (Stone, IAEA, INDC(NDS)-0833, 2021). A site's number counts its element's sites in the structure's order.", "The isomer shift is against InSb, from the density at the nucleus by a straight line that is fitted to the measured shifts of 16 sites. In our tests that line put InSb itself at +0.47 mm/s, and not at zero. How well it ranks similar crystals hasn't been tested. Any hyperfine field from the 4f moments of Ho is left out.", "Spin–orbit coupling is left out, which can move the gradients at and beside Sb. In our tests it moved some heavy elements' by next to nothing, and Bi's in Bi₂Se₃ by over half.", "Where the asymmetry is near 1, the signs and Vzz's axis say little.", "The remaining notes are on the crystal's structure and ground state.", "Ho is calculated as trivalent, with its 4f electrons held in the core, so their moment and levels are left out. Its PAW file is pslibrary's, regenerated with an added f projector that was set by agreement with VASP.", "The ground state's values with spin–orbit coupling are our DFT code's without it, plus the changes that VASP finds in r²SCAN, since our DFT code can't add it with our PAW files that hold 4f electrons in the core."], "structure": {"origin_choice": 2, "cell": {"a": 9.813, "c": 8.945}, "sites": [["Ho", "2c", 0.25, 0.25, 0.1886], ["Ho", "8g", 0.0257, 0.1699, 0.5037], ["Ho", "8g", 0.0452, 0.6448, 0.1635], ["C", "2c", 0.25, 0.25, 0.4403], ["Sb", "2c", 0.25, 0.25, 0.8331], ["Sb", "8g", 0.0577, 0.6534, 0.8067], ["O", "8g", 0.0234, 0.6282, 0.4066]], "relaxed_in": "r²SCAN", "starting_structure": "a calculated one from the Materials Project"}, "values": {"sites": {"Sb1": {"isomer_shift_mm_per_s": 1.26, "quadrupole_coupling_mm_per_s": -1.99, "Vzz_1e21_V_per_m2": 4.53, "asymmetry": 0, "Vzz_axis": "along c (towards a neighbouring Ho)"}, "Sb2": {"isomer_shift_mm_per_s": 1.62, "quadrupole_coupling_mm_per_s": 1.34, "Vzz_1e21_V_per_m2": -3.05, "asymmetry": 0.95, "Vzz_axis": "at 42° to its shortest bond (to Ho)"}}, "mean_isomer_shift_mm_per_s": 1.55}, "ground_state": {"method": "r²SCAN", "program": "our DFT code", "energy_above_hull_meV_per_atom": 0, "magnetic_order_without_4f_moments": "none"}, "notes_on_the_results": {"notes": ["By Löwdin's projections, Sb1's valence shell holds 1.55 s and 3.96 p electrons, of which the p orbital along the axis of Vzz holds 1.30 electrons, and the two across it 1.33 each on average; Sb2's valence shell holds 1.53 s and 4.04 p electrons, of which the p orbital along the axis of Vzz holds 1.36 electrons, and the two across it 1.34 each on average. These counts move charge from anions to cations, so they compare only between sites with like neighbours, and to about 0.03 electron. In our tests an imbalance of under 0.2 electron followed the gradient poorly. In a few test crystals an s electron was worth about −19 mm/s of shift, and a p electron +1."]}, "run_times": {"this_property": ["Our DFT code, r²SCAN single point with electric field gradients, 2 runs (38 atoms): 31 s (72 k-points) and 56 s (128 k-points) on 16 vCPUs (Intel Xeon).", "Our DFT code, r²SCAN single point (38 atoms, 108 k-points): 67 s on 16 vCPUs (Intel Xeon).", "Together these used 41 vCPU-minutes."]}}